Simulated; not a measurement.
{"formula": "C13H16Br2Zr", "space_group": "P-1", "property": "refractive index and optical absorption", "method": {"name": "r²SCAN+rVV10 by independent particles, moved to HSE06's gap, without excitons, local fields, phonons or spin–orbit coupling", "program": "dft", "known_error": "In our tests on three crystals of molecules or rare-gas atoms the refractive index was 6 to 9% too high, partly because their relaxed cells are denser than the measured ones."}, "notes": ["The onsets rest on HSE06's gap, which is too narrow in such crystals, and leave out excitons, which lower a real edge and so take back much of that error, or reverse it. In our two tests, that gap lay 0.3 and 0.4 eV above the measured edge of absorption.", "Coordinates of k are in the reciprocal axes of the conventional cell.", "The remaining notes are on the crystal's structure and ground state.", "In a crystal of molecules, the gap in r²SCAN+rVV10 was typically 35 to 45% narrower than by G₀W₀ in our tests."], "caution": "Some of these results are doubtful; see the notes after them.", "structure": {"cell": {"a": 6.787, "b": 9.368, "c": 11.501, "alpha": 91.32, "beta": 104.32, "gamma": 103.94}, "sites": [["Zr", "2i", 0.1466, 0.1974, 0.2472], ["C", "2i", 0.0766, 0.9521, 0.3353], ["C", "2i", 0.1334, 0.9267, 0.2277], ["C", "2i", 0.1478, 0.3831, 0.0862], ["C", "2i", 0.1723, 0.4834, 0.1809], ["C", "2i", 0.2542, 0.0445, 0.4176], ["C", "2i", 0.3028, 0.303, 0.0859], ["C", "2i", 0.3441, 0.0057, 0.2424], ["C", "2i", 0.3831, 0.6297, 0.379], ["C", "2i", 0.3892, 0.5512, 0.2629], ["C", "2i", 0.4193, 0.0794, 0.3605], ["C", "2i", 0.4747, 0.3265, 0.1892], ["C", "2i", 0.4809, 0.3382, 0.8038], ["C", "2i", 0.485, 0.421, 0.2863], ["H", "2i", 0, 0.3523, 0.0175], ["H", "2i", 0.0322, 0.8622, 0.1467], ["H", "2i", 0.0764, 0.0899, 0.6491], ["H", "2i", 0.0419, 0.5285, 0.188], ["H", "2i", 0.2617, 0.0845, 0.5076], ["H", "2i", 0.2828, 0.558, 0.426], ["H", "2i", 0.2896, 0.2268, 0.0106], ["H", "2i", 0.3201, 0.2968, 0.7471], ["H", "2i", 0.3234, 0.7275, 0.3599], ["H", "2i", 0.3965, 0.575, 0.6299], ["H", "2i", 0.4327, 0.0091, 0.176], ["H", "2i", 0.4157, 0.7421, 0.8028], ["H", "2i", 0.4243, 0.8515, 0.6004], ["H", "2i", 0.4507, 0.7556, 0.1752], ["H", "2i", 0.4579, 0.3352, 0.5614], ["H", "2i", 0.4743, 0.3912, 0.8877], ["Br", "2i", 0.0074, 0.6988, 0.5916], ["Br", "2i", 0.2142, 0.9124, 0.9145]], "relaxed_in": "r²SCAN+rVV10", "starting_structure": "a measured one from the Crystallography Open Database"}, "values": {"refractive_index_at_long_wavelengths": 1.84, "electronic_permittivity": 3.4, "refractive_index_at_589_nm": 1.9, "refractive_index_at_589_nm_by_polarisation": {"at 24° from a": 1.88, "at 38° from b": 1.88, "at 56° from b": 1.95}, "birefringence_at_long_wavelengths": 0.053, "birefringence_at_589_nm": 0.07, "abbe_number": 15, "onset_of_direct_absorption_at_1_per_μm_eV": 2.95, "onset_above_band_gap_eV": 0.08, "onset_of_direct_absorption_at_10_per_μm_eV": 3.93, "direct_absorption_at_589_nm_per_μm": 0, "efficiency_of_an_ideal_solar_cell_0.5_μm_thick_by_direct_absorption_percent": 2.8}, "ground_state": {"method": "r²SCAN+rVV10", "program": "dft", "energy_above_hull_meV_per_atom": 127, "magnetic_order": "none"}, "notes_on_the_results": {"notes": ["Every transition is moved up by 0.74 eV, which makes the least direct gap 2.95 eV, as in HSE06. The band gap in HSE06 is 2.87 eV, and without phonons nothing is absorbed between the two.", "The transition across r²SCAN+rVV10's least direct gap, at a point near k = (0.09, 0.11, −0.55), is weak: its Kane energy 2|p|²/m is 0.12 eV, as a mean over polarisations. The first transition at that point whose mean Kane energy is 1 eV or more lies 2.05 eV higher.", "Some polarisation reaches 1 per μm at 2.95 eV, but from 3.24 to 3.81 eV none does, and only at 4.00 eV do they all. The first polarisation lies at 41° from c and the last at 15° from a, 79° apart. In between, the strongest absorption falls back to 0.00 per μm, at 3.37 eV.", "Up to 10 eV, the mean ε₂, smoothed by 0.1 eV, has 6 peaks, of which the lowest in energy and the most prominent are 0.64 at 3.1 eV, 1.4 at 4.2 eV, 3.5 at 5.1 eV and 3.3 at 6.6 eV.", "Sunlight (AM1.5G) offers 2.6 mA/cm² above the band gap of 2.87 eV, of which a film 500 nm thick on a mirror, with no reflection at its front, absorbs 1.2 by direct transitions. With only the radiative loss of a perfect absorber with that gap, a film's efficiency would be 2.8%.", "A weaker band lies below the main absorption, and the onset at 1 per μm may be either's."]}, "run_times": {"this_property": ["HSE06 single point with band energies (64 atoms, 18 k-points, bands at 7 k-points): 27 s on 32 vCPUs (AMD EPYC).", "r²SCAN+rVV10 single point with independent-particle optics (64 atoms, 32 k-points, 265 bands, k·p interpolation between the k-points): 84 s on 16 vCPUs (Intel Xeon).", "r²SCAN+rVV10 single point with independent-particle optics (64 atoms, 32 k-points, 1 k-point for the optics, 94 empty bands): 43 s on 16 vCPUs (Intel Xeon).", "Together these used 48 vCPU-minutes."]}}